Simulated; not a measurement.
{"formula": "V2MoSiO6", "space_group": "P1", "property": "piezoelectric response", "method": {"name": "r²SCAN+U (U = 1 eV on V and 2.7 eV on Mo), from the Berry phases and stresses of strained cells, the Born charges and the vibrations at Γ, at 0 K, with those charges from Berry phases, and with the electronic permittivity in HSE06, in its magnetic order", "program": "our DFT code", "known_error": "In our tests of r²SCAN on three crystals like wurtzite, d₃₃ was 2 to 20% from the measured one, and a soft crystal's coefficients, or those whose electrons' and atoms' parts largely cancel, can be much further off; none of those tests was on a magnet."}, "notes": ["Perturbation theory here doesn't take r²SCAN with spin, so the electronic permittivity, on which k² and g rest in part, is HSE06's. In our tests HSE06's electronic permittivity was 5% below the measured one in MnO, and 7 to 25% below PBEsol+U's in four oxides.", "The coefficients are the independent ones of one domain, in Voigt's notation, with x along a and y in the plane of a and b. e is for a held strain, and d for a free crystal. Both change sign in the inverted crystal.", "The remaining notes are on the crystal's structure and ground state.", "In r²SCAN+U, our DFT code puts Mo₂O₃, of which our lists have no measured sample, 0.2 eV per Mo below a mixture of Mo and MoO₂, with the metal at its fitted energy. VASP, whose U acts on other orbitals, puts it 0.1 eV above. So the energy of a reaction in which trivalent Mo changes its valence is unsure by a few tenths of an eV per Mo, which can bear on the energy above the hull.", "The gap in r²SCAN+U may be too narrow, but a U on Mo or W can also open a gap in a crystal that is really a metal.", "r²SCAN+U can choose the wrong magnetic order, or give one to a crystal that really has none."], "caution": "The crystal's structure or ground state is in some doubt; see the notes after the results.", "structure": {"cell": {"a": 4.942, "b": 4.96, "c": 5.446, "alpha": 90.57, "beta": 116.69, "gamma": 118.88}, "sites": [["V", "1a", 0, 0, 0], ["V", "1a", 0.0035, 0.5105, 0.5127], ["Mo", "1a", 0.3901, 0.6945, 0.0889], ["Si", "1a", 0.3893, 0.1927, 0.5858], ["O", "1a", 0.2149, 0.3947, 0.3304], ["O", "1a", 0.2258, 0.286, 0.7771], ["O", "1a", 0.4897, 0.9409, 0.7787], ["O", "1a", 0.5035, 0.1057, 0.3319], ["O", "1a", 0.8311, 0.5415, 0.7751], ["O", "1a", 0.9332, 0.8231, 0.3318]], "relaxed_in": "r²SCAN+U (U = 1 eV on V and 2.7 eV on Mo)", "starting_structure": "a calculated one from the Alexandria database"}, "values": {"largest_longitudinal_e_C_per_m2": 0.85, "largest_longitudinal_d_pC_per_N": 5.4, "largest_shear_d_pC_per_N": 9.6, "size_of_hydrostatic_d_pC_per_N": 1.3, "largest_longitudinal_g_mV_m_per_N": 46.7, "largest_thickness_coupling_k2_percent": 1.8, "largest_shear_thickness_coupling_k2_percent": 4.6, "largest_clamped_film_e31f_C_per_m2": 1.01, "largest_harvesting_figure_GPa": 9.1, "e_C_per_m2": {"e11": -0.15, "e12": 0.18, "e13": 0.05, "e14": -0.13, "e15": 0.54, "e16": -0.41, "e21": -0.1, "e22": 0.31, "e23": -0.07, "e24": 0.54, "e25": 0.32, "e26": -0.03, "e31": 0.25, "e32": 0.15, "e33": 0.44, "e34": 0.04, "e35": 0.07, "e36": 0.09}, "d_pC_per_N": {"d11": -2.1, "d12": 2.2, "d13": 0.2, "d14": -1.9, "d15": 6.4, "d16": -6.1, "d21": -1.9, "d22": 2.7, "d23": -0.6, "d24": 4.6, "d25": 3.9, "d26": 0.4, "d31": 0.2, "d32": -0.2, "d33": 1.3, "d34": 0.5, "d35": 0.3, "d36": 1.0}}, "ground_state": {"method": "r²SCAN+U", "program": "our DFT code", "energy_above_hull_meV_per_atom": 107, "magnetic_order": "ferrimagnetic"}, "notes_on_the_results": {"notes": ["Elastic constants, with the atoms free and no field: C₁₁ = 335, C₁₂ = 167, C₁₃ = 154, C₂₂ = 349, C₂₃ = 166, C₃₃ = 335, C₄₄ = 137, C₅₅ = 123 and C₆₆ = 94.9 GPa, among others.", "The longitudinal e is largest in size along (x, y, z) = (−0.75, −0.40, 0.52), at +0.85 C/m². Of that, +0.16 comes from the electrons with the atoms held, and +0.69 from the atoms' shifts.", "A plate's most nearly longitudinal thickness vibration has a coupling k² of up to 1.8%, with the plate's normal along (x, y, z) = (−0.83, −0.30, 0.47). Along it, the static permittivity with the cell held is 12.3, and the stiffness against stretching is 330 GPa. A shear thickness vibration's k² is up to 4.6%, with the normal along (x, y, z) = (0.98, −0.16, 0.11). Its motion is along (x, y, z) = (0.22, 0.83, −0.51), with an e of 0.62 C/m² in size and a stiffness at zero field of 70.4 GPa. The static permittivity along that normal is 12.6.", "In a film that its substrate holds in the plane, the transverse coefficient e₃₁,f, which is the charge on its faces for a stretch in the plane, is up to 1.01 C/m² in size, with the film's normal along (x, y, z) = (0.92, 0.35, −0.19). With that normal, e₃₁,f is +1.01 C/m² for a stretch along (x, y, z) = (−0.39, 0.86, −0.33), against +0.37 for one across that. Of the +1.01, +0.43 comes from the electrons with the atoms held, and +0.58 from the atoms' shifts, to which the vibration at 387 cm⁻¹ (65% O and 23% V, by kinetic energy) gives +0.39. The harvesting figure e₃₁,f²/ε is up to 9.1 GPa, with the normal along (x, y, z) = (0.92, 0.35, −0.20), where the film's relative permittivity is 12.8.", "In size, the largest longitudinal d is 5.4 pC/N, along (x, y, z) = (−0.85, −0.34, 0.40). The largest voltage coefficient g of a plate with electrodes on its faces, which is d over the free crystal's permittivity, both along its normal, is 46.7 mV m/N, along (x, y, z) = (−0.84, −0.34, 0.42). The largest shear coefficient of any cut is 9.6 pC/N in size, with the field along (x, y, z) = (0.57, 0.81, −0.13), and the shear in a plane that contains the field. The hydrostatic coefficient, which is the polarisation that an equal pressure on all sides gives, is 1.3 pC/N in size.", "For comparison, the crystal was relaxed again and calculated wholly in PBEsol, with a U of 4.38 eV on Mo and 2.4 eV on V. Its volume there is 0.5% smaller. Its gap on the k-mesh is then 0.70 eV. That gives a largest longitudinal e of 1.10 C/m² and d of 10.3 pC/N. That relaxation, and any run in PBEsol with phonons or Berry phases, count in this record's times, but not in its values.", "The remaining notes are on the crystal's structure and ground state.", "The lowest calculated mixture of competing phases rests on the fitted energy of Mo, with which that metal's compounds are usually off by 0.1 eV for each of its atoms, and seldom by over 0.3. Alloys and other metal-rich compounds of Mo are left out in r²SCAN+U, and one of them might lower the mixture."]}, "run_times": {"this_property": ["Our DFT code, r²SCAN+U finite-difference Γ-point phonons with their ground state (10 atoms, 448 k-points, spin-polarised): 26 min on 16 vCPUs (Intel Xeon).", "Our DFT code, r²SCAN+U single point with Berry-phase polarisation, 74 runs (10 atoms, spin-polarised): from 15 s to 94 s (both of those: 448 k-points) on 16 vCPUs, summing to 48 min.", "Our DFT code, HSE06 single point (10 atoms, 100 k-points, spin-polarised): 5.2 min on 16 vCPUs (Intel Xeon).", "Our DFT code, HSE06 DFPT permittivity and Born charges with their ground state (10 atoms, 100 k-points, further k-points of its own for the field's response, spin-polarised): 4.2 min on 16 vCPUs (AMD EPYC).", "Our DFT code, PBEsol+U single point, 4 runs (10 atoms, spin-polarised): from 8 s (60 k-points, light settings) to 16 s (80 k-points) on 4 vCPUs (AMD EPYC), summing to 48 s.", "Our DFT code, PBEsol+U single point (10 atoms, 480 k-points, spin-polarised): 21 s on 16 vCPUs (AMD EPYC).", "Our DFT code, PBEsol+U search for the lowest filling of the orbitals, 2 runs (10 atoms, 3×3×3 k-mesh, spin-polarised, light settings): 9 to 31 s each on 4 vCPUs (AMD EPYC).", "Our DFT code, PBEsol+U relaxation, 2 runs (10 atoms, spin-polarised): 15 s (448 k-points, 2 steps) and 39 s (210 k-points, 9 steps) on 16 vCPUs (AMD EPYC).", "Our DFT code, PBEsol+U single point with band energies, 3 runs (10 atoms, 448 k-points, spin-polarised): from 16 s (bands at 15 k-points) to 38 s (bands at 658 k-points) on 16 vCPUs (AMD EPYC), summing to 71 s.", "Our DFT code, PBEsol+U DFPT Γ-point phonons, permittivity and Born charges with their ground state (10 atoms, 240 k-points, further k-points of its own for the field's response, spin-polarised): 96 s on 16 vCPUs (AMD EPYC).", "Our DFT code, PBEsol+U single point with Berry-phase polarisation, 13 runs (10 atoms, 9×9×9 k-mesh, spin-polarised): 17 to 64 s each on 16 vCPUs, summing to 8.9 min.", "Together these used 26 vCPU-hours."]}}